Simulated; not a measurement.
{"film": "amorphous SiO₂", "gas": "O₂", "method": "Plane-wave PAW DFT in VASP 6.6.1, at Γ, in fixed periodic cells with one neutral molecule or atom of the gas. The learned potential PET-MAD-S 1.6, with D3, proposed the sites and paths, and chose the optimiser's steps. It knows no spin, so it was shown N₂ in place of O₂. The search can therefore miss places where O₂ takes an electron from the film or reacts with it. Any structure here was then relaxed on r²SCAN+rVV10's own forces, with a cutoff of 400 eV and VASP's standard PAW datasets for most non-metals. Those settings also gave the vibrations, and leave multiple bonds such as N₂'s about 1% too long. Energies are single points at those structures, with more accurate datasets and a cutoff of 600 eV, in r²SCAN+rVV10, rev-vdW-DF2, PBE0-D3(BJ) and r²SCAN. The last lacks long-range dispersion, and any of them may prefer another site or path than the first's. O₂ is held in its triplet. Energies have no zero-point or thermal term, unless they say so.", "cells": "The film is modelled by 6 periodic cells, with no surface, which were chosen from 12 for a low energy, a wide gap and few dangling bonds. First the learned potential PET-MAD-S 1.6 quenched them from the melt at a median of about 80 K/ps, with springs to keep hot anions from pairing. r²SCAN, in an earlier build of our DFT code, then aged each by keeping whichever of over 100 local disturbances lowered it, and r²SCAN+rVV10 relaxed it to zero stress. This case tried 5 of them, with their atoms relaxed again in VASP.", "check_against_measurements": "This case is in a set that passed. r²SCAN+rVV10's medians, with zero-point energy, were compared with measurements by marks that were set beforehand. For He, Ne, H₂, O₂, Ar and N₂ in plain, melt-quenched amorphous SiO₂ they're 0.07 eV from silica glass's heats of solution on average, and five bind too strongly. That passes the mark of 0.1 eV, but is 64% of their mean size, so it shows little more than that they're small. SiO₂ of ordinary density that was built by bond switching does the same.", "known_errors": "These are in r²SCAN+rVV10, with percentages of the values' mean size. A case's cells scatter by 0.12 eV (33%) on average, as a standard deviation, so a median of five is itself rough. In cells of 22 films, nearly all of light elements, eight k-points, relaxing at the final settings, or single points in a second code (our DFT code) each moved the value by at most 0.006 eV (under 2%) on average, as did eight copies of the cell with one molecule, in the learned potential. A harder search from another seed found a site more than 0.05 eV lower in 1 of 30 cells, by 0.38 eV (57% of that one).", "film_alone": {"atoms_in_a_cell": {"O": 72, "Si": 36}, "density_g_per_cm3": 2.27, "median_gap_at_Γ_eV": {"r²SCAN+rVV10": 6.23, "rev-vdW-DF2": 5.43, "PBE0-D3(BJ)": 8.24, "r²SCAN": 6.36}}, "definitions": "A cell's energy of solution is that of moving one molecule or atom from the vacuum to the lowest site found in that cell, and is negative where it binds. The gas has to stay whole, with no new covalent bond, though it may bind to a metal's ion, and H₂O, NH₃, HF and H₂ to any cation. The potential relaxed it from dozens of starts in each cell, and r²SCAN+rVV10 from the lowest few of those. A real film also has rare sites that cells so small lack, which could hold the first of a gas more tightly. The gas's vibrations are harmonic, with the film held. One whose force constant is negative or under 0.05 eV/Å² is listed as soft, and is raised to that wherever it's used. The film's strain energy is that of its atoms as they stand, with the gas taken away, minus the relaxed film's. Two of the film's atoms count as bonded up to 0.33 Å beyond their covalent radii's sum, but not a metal to a metal, Si or Ge, nor two cations that only share an edge. A bond is listed as broken or made only if their distance also changes by more than 0.5 Å.", "cells_with_a_value": 5, "free_gas_in_r²SCAN+rVV10": {"bonds_Å": [1.224], "wavenumbers_per_cm": [1640]}, "median_energy_of_solution_eV": {"r²SCAN+rVV10": -0.3, "rev-vdW-DF2": -0.25, "PBE0-D3(BJ)": -0.22, "r²SCAN": -0.1}, "methods_with_dispersion_agree": {"on_the_sign": true, "spread_eV": 0.08, "as_a_percent_of_r²SCAN+rVV10's": 27}, "r²SCAN+rVV10's_median_with_the_gas's_zero-point_energy_eV": -0.28, "by_cell": {"cell 1": {"energy_above_the_free_gas_eV": {"r²SCAN+rVV10": -0.31, "rev-vdW-DF2": -0.25, "PBE0-D3(BJ)": -0.22, "r²SCAN": -0.1}, "r²SCAN+rVV10": {"zero-point_energy_above_the_free_gas's_eV": 0.02, "gas's_wavenumbers_per_cm": [40, 60, 60, 80, 90, 1630], "gas's_bonds_Å": [1.225], "nearest_contacts_Å": "O···O 3.08, O···O 3.13, O···O 3.15, O···O 3.17, O···O 3.17, O···O 3.17", "gas's_Bader_charge": -0.01, "gas's_share_of_its_free_spin": 0.99, "from_its_centre_to_the_untouched_film's_nearest_atom_Å": 3.11, "film's_largest_move_Å": "O 0.03", "film's_strain_energy_eV": 0.0, "film's_bonds_changed": "none", "gas's_atoms_from_its_centre_Å": "O -0.30 0.26 0.47; O 0.30 -0.26 -0.47", "film's_atoms_within_4_Å_of_that_centre": "O 2.08 2.25 -0.51; O -2.83 -0.35 -1.33; O 0.06 -2.54 1.92; O 1.97 1.77 2.00; O 0.09 -3.40 -0.55; O 2.27 -2.69 0.62; O -1.51 -2.31 -2.35; Si 0.86 -3.44 0.84; O 2.62 -0.79 2.46; O -2.61 -2.63 0.00; Si -2.81 -1.95 -1.46; O -2.75 1.27 2.21; O -1.88 -1.05 3.11; O 1.46 1.66 -3.10; Si 2.25 0.64 3.11; Si 2.49 2.87 0.94; Si 3.31 -1.70 1.31; O -3.45 1.95 -0.20"}}, "cell 2": {"energy_above_the_free_gas_eV": {"r²SCAN+rVV10": -0.3, "rev-vdW-DF2": -0.28, "PBE0-D3(BJ)": -0.24, "r²SCAN": -0.11}, "r²SCAN+rVV10": {"zero-point_energy_above_the_free_gas's_eV": 0.01, "gas's_wavenumbers_per_cm": ["soft", "soft", 40, 50, 60, 1640], "gas's_bonds_Å": [1.225], "nearest_contacts_Å": "O···O 3.23, O···O 3.37, O···O 3.41, O···O 3.45, O···O 3.49, O···O 3.49", "gas's_Bader_charge": 0.0, "gas's_share_of_its_free_spin": 1.0, "from_its_centre_to_the_untouched_film's_nearest_atom_Å": 3.25, "film's_largest_move_Å": "O 0.02", "film's_strain_energy_eV": 0.0, "film's_bonds_changed": "none", "gas's_atoms_from_its_centre_Å": "O -0.14 0.04 0.60; O 0.14 -0.04 -0.60", "film's_atoms_within_4_Å_of_that_centre": "O 2.65 1.90 -0.05; O 1.71 -2.71 1.24; O -1.82 2.90 -0.65; O 0.69 3.32 -1.37; O 0.91 3.42 1.17; Si 1.79 3.29 -0.17; O -0.52 -2.67 2.63; Si 1.08 -2.53 2.72; O 1.46 -1.12 3.42; O 3.46 0.09 -1.83; O -2.90 2.15 1.55"}}, "cell 3": {"energy_above_the_free_gas_eV": {"r²SCAN+rVV10": -0.33, "rev-vdW-DF2": -0.28, "PBE0-D3(BJ)": -0.26, "r²SCAN": -0.13}, "r²SCAN+rVV10": {"zero-point_energy_above_the_free_gas's_eV": 0.02, "gas's_wavenumbers_per_cm": ["soft", 50, 60, 90, 100, 1640], "gas's_bonds_Å": [1.224], "nearest_contacts_Å": "O···O 3.11, O···O 3.22, O···O 3.24, O···O 3.27, O···O 3.30, O···O 3.34", "gas's_Bader_charge": -0.01, "gas's_share_of_its_free_spin": 0.99, "from_its_centre_to_the_untouched_film's_nearest_atom_Å": 3.18, "film's_largest_move_Å": "O 0.02", "film's_strain_energy_eV": 0.0, "film's_bonds_changed": "none", "gas's_atoms_from_its_centre_Å": "O -0.10 0.59 0.11; O 0.10 -0.59 -0.11", "film's_atoms_within_4_Å_of_that_centre": "O -1.11 0.39 -2.96; O 2.61 1.38 -1.19; O -1.74 -0.81 2.58; O -3.24 0.24 0.73; O 1.36 -1.13 2.93; Si -3.09 -1.02 1.73; O 0.74 2.19 -2.88; O -2.10 2.26 2.14; Si -3.20 1.84 1.00; O -2.91 2.51 -0.42; Si 2.04 2.63 -2.05; O -3.01 -2.39 0.90; O -2.06 -2.17 -2.58; Si -0.76 1.91 -3.38; O 3.79 -0.89 -0.84"}}, "cell 4": {"energy_above_the_free_gas_eV": {"r²SCAN+rVV10": -0.27, "rev-vdW-DF2": -0.21, "PBE0-D3(BJ)": -0.18, "r²SCAN": -0.07}, "r²SCAN+rVV10": {"zero-point_energy_above_the_free_gas's_eV": 0.02, "gas's_wavenumbers_per_cm": [40, 50, 70, 100, 100, 1640], "gas's_bonds_Å": [1.224], "nearest_contacts_Å": "O···O 2.97, O···O 3.06, O···O 3.06, O···O 3.10, O···O 3.14, O···O 3.21", "gas's_Bader_charge": -0.01, "gas's_share_of_its_free_spin": 0.99, "from_its_centre_to_the_untouched_film's_nearest_atom_Å": 2.94, "film's_largest_move_Å": "O 0.10", "film's_strain_energy_eV": 0.01, "film's_bonds_changed": "none", "gas's_atoms_from_its_centre_Å": "O 0.17 0.45 -0.37; O -0.17 -0.45 0.37", "film's_atoms_within_4_Å_of_that_centre": "O -2.69 1.25 -0.22; O -1.62 1.75 2.07; O 1.98 1.26 2.15; O 2.04 -2.51 -0.10; O 2.63 -0.66 -1.80; Si 3.14 -1.39 -0.47; O -2.77 -0.55 -2.06; O 3.45 -0.29 0.68; O -0.97 -2.06 2.90; Si -2.78 2.20 1.07; Si -3.25 0.93 -1.67; O 1.54 2.65 -2.38; O -1.75 -3.42 0.60"}}, "cell 5": {"energy_above_the_free_gas_eV": {"r²SCAN+rVV10": -0.29, "rev-vdW-DF2": -0.22, "PBE0-D3(BJ)": -0.18, "r²SCAN": -0.07}, "r²SCAN+rVV10": {"zero-point_energy_above_the_free_gas's_eV": 0.02, "gas's_wavenumbers_per_cm": ["soft", 50, 70, 100, 110, 1630], "gas's_bonds_Å": [1.224], "nearest_contacts_Å": "O···O 3.00, O···O 3.01, O···O 3.05, O···O 3.06, O···O 3.07, O···O 3.17", "gas's_Bader_charge": -0.02, "gas's_share_of_its_free_spin": 0.99, "from_its_centre_to_the_untouched_film's_nearest_atom_Å": 3.03, "film's_largest_move_Å": "O 0.06", "film's_strain_energy_eV": 0.01, "film's_bonds_changed": "none", "gas's_atoms_from_its_centre_Å": "O 0.38 0.47 0.12; O -0.38 -0.47 -0.12", "film's_atoms_within_4_Å_of_that_centre": "O 0.08 1.00 -2.88; O 0.81 -0.37 3.02; O -1.62 -0.90 2.57; O -2.40 1.02 -1.88; O 1.00 -2.81 -1.41; O -1.10 3.13 -1.03; O 3.42 -0.01 -0.67; Si -2.50 2.34 -0.96; O -2.92 2.04 0.58; Si 2.16 0.52 2.90; Si -1.50 0.95 -3.22; O 3.12 -0.34 1.94; O 2.08 2.05 2.27; Si -0.38 -1.36 3.51; O 2.39 1.90 -2.23; Si 3.73 -0.97 0.59; O 3.14 -2.40 0.19; Si -2.92 -1.73 2.10"}}}, "run_times": ["r²SCAN+rVV10 relaxation and vibrations of the free gas, in VASP (2 atoms): 442 s on 16 vCPUs (AMD EPYC).", "single points in r²SCAN+rVV10, then rev-vdW-DF2, then r²SCAN, then PBE0-D3(BJ), in VASP, 16 runs (2 to 110 atoms): 340 to 3,274 s each on 16 vCPUs (AMD EPYC, Intel Xeon).", "r²SCAN+rVV10 relaxation of the film alone, in VASP, 7 runs (108 atoms): 171 to 563 s each on 16 vCPUs (AMD EPYC, Intel Xeon).", "the search for sites and paths with the learned potential PET-MAD-S 1.6, 5 runs (110 atoms): 1,961 to 6,176 s each on 16 vCPUs (AMD EPYC).", "r²SCAN+rVV10 relaxation of the gas at a site, in VASP, 17 runs (110 atoms): 343 to 1,109 s each on 16 vCPUs (AMD EPYC, Intel Xeon).", "r²SCAN+rVV10 search for the saddle at a top, in VASP, 11 runs (110 atoms): 722 to 1,767 s each on 16 vCPUs (AMD EPYC, Intel Xeon).", "r²SCAN+rVV10 relaxations from both sides of the highest top, in VASP, 5 runs (110 atoms): 2,626 to 3,692 s each on 16 vCPUs (AMD EPYC, Intel Xeon).", "single points in r²SCAN+rVV10, in VASP, 10 runs (108 atoms): 200 to 416 s each on 16 vCPUs (AMD EPYC, Intel Xeon).", "r²SCAN+rVV10 vibrations of the gas in the held film, in VASP, 10 runs (110 atoms): 1,110 to 1,749 s each on 16 vCPUs (AMD EPYC, Intel Xeon)."]}